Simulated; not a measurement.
{"formula": "NaCu3O2", "space_group": "Ibam", "property": "electric field gradients and quadrupole couplings", "method": {"name": "r²SCAN", "program": "dft", "known_error": "In our tests on 74 crystals, 83 quadrupole couplings of various elements lay typically 10% from the measured ones, and within 25% four times in five, though small ones can be far off."}, "notes": ["The gradients are for atoms at rest. Vzz is the tensor's principal value of largest size. A coupling is the size of eQVzz/h, for the isotope's tabulated quadrupole moment Q (Stone, IAEA, INDC(NDS)-0833, 2021). A site's number counts its element's sites in the structure's order.", "The remaining notes are on the crystal's structure and ground state.", "r²SCAN binds monovalent Cu in oxides too weakly against divalent Cu and the metal, by about 0.1 eV for each Cu atom in our test against measurement. So it makes Cu₂O unstable against CuO and Cu, though the real one is stable.", "r²SCAN puts Cu's and Ag's filled d levels too high, so such a compound's gap is typically 0.8 to 1.5 eV too narrow, and can close."], "caution": "The crystal's structure or ground state is in some doubt; see the notes after the results.", "values": {"sites": {"Na": {"Vzz_1e21_V_per_m2": -0.49, "asymmetry": 0.62, "isotope": "23Na", "quadrupole_coupling_size_MHz": 1.24, "highest_NQR_line_MHz": 0.66}, "Cu1": {"Vzz_1e21_V_per_m2": -7.77, "asymmetry": 0.2, "Vzz_axis": "towards a neighbouring O", "isotope": "63Cu", "quadrupole_coupling_size_MHz": 41.4, "highest_NQR_line_MHz": 20.8}, "Cu2": {"Vzz_1e21_V_per_m2": -8.09, "asymmetry": 0.41, "Vzz_axis": "towards a neighbouring O", "isotope": "63Cu", "quadrupole_coupling_size_MHz": 43.0, "highest_NQR_line_MHz": 22.1}, "O": {"Vzz_1e21_V_per_m2": -4.62, "asymmetry": 0.53, "isotope": "17O", "quadrupole_coupling_size_MHz": 2.86, "highest_NQR_line_MHz": 0.819}}}, "structure": {"cell": {"a": 5.839, "b": 9.517, "c": 5.483}, "sites": [["Na", "4a", 0, 0, 0.25], ["Cu", "4d", 0.5, 0, 0], ["Cu", "8e", 0.25, 0.25, 0.25], ["O", "8j", 0.2436, 0.1194, 0]], "relaxed_in": "r²SCAN", "starting_structure": "a calculated one from the Materials Project"}, "ground_state": {"method": "r²SCAN", "program": "dft", "energy_above_hull_meV_per_atom": 61, "magnetic_order": "none"}, "notes_on_the_results": {"notes": ["By Löwdin's projections, Cu1's d orbitals hold 9.67 electrons, and dxy + dx²−y² − (dxz + dyz)/2 − dz² is +0.27, with z along the axis of Vzz; Cu2's d orbitals hold 9.66 electrons, and dxy + dx²−y² − (dxz + dyz)/2 − dz² is +0.30, with z along the axis of Vzz. These counts move charge from anions to cations, so they compare only between sites with like neighbours, and to about 0.03 electron. A positive imbalance makes Vzz more positive, but uneven p orbitals, which aren't counted, often outweigh it.", "The remaining notes are on the crystal's structure and ground state.", "Learned potentials relaxed some other structures of this formula and put them higher, and DFT didn't calculate them, so one may still be lower."]}, "run_times": {"this_property": ["r²SCAN single point with electric field gradients (12 atoms, 245 k-points): 19 s on 4 vCPUs (Intel Xeon).", "r²SCAN single point (12 atoms, 245 k-points): 23 s on 4 vCPUs (Intel Xeon).", "Together these used 2.8 vCPU-minutes."]}}